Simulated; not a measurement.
{"formula": "Na3SbS4", "space_group": "I-43m", "property": "refractive index and optical absorption", "method": {"name": "r²SCAN by independent particles, moved to HSE06's gap, without excitons, local fields, phonons or spin–orbit coupling", "program": "dft", "known_error": "In our tests on 54 crystals with direct gaps over 1.2 eV, it missed the refractive index measured below the gap by 3% on average, while Abbe numbers were about a quarter too high, and absorption near the edge was often only half the measured."}, "notes": ["If p, d or f levels of Sb form a band edge, spin–orbit coupling mixes them, which can brighten a weak or forbidden transition, though not one that parity forbids.", "The onsets share the error of HSE06's gap. In our tests on 150 semiconductors to which it gave 1 to 4 eV, HSE06 missed the measured gap by 0.3 eV on average, and was up to about 1 eV too narrow in ionic ones.", "The remaining notes are on the crystal's structure and ground state.", "The gap in r²SCAN is typically 20 to 30% too narrow, by our tests."], "values": {"refractive_index_at_long_wavelengths": 2.15, "electronic_permittivity": 4.63, "refractive_index_at_589_nm": 2.26, "abbe_number": 14, "onset_of_direct_absorption_at_1_per_μm_eV": 3.6, "onset_above_band_gap_eV": 0.49, "onset_of_direct_absorption_at_10_per_μm_eV": 3.76, "direct_absorption_at_589_nm_per_μm": 0, "efficiency_of_an_ideal_solar_cell_0.5_μm_thick_by_direct_absorption_percent": 1.1}, "structure": {"cell": {"a": 7.177}, "sites": [["Na", "6b", 0, 0.5, 0.5], ["Sb", "2a", 0, 0, 0], ["S", "8c", 0.1887, 0.1887, 0.1887]], "relaxed_in": "r²SCAN", "starting_structure": "a calculated one from the Materials Project"}, "ground_state": {"method": "r²SCAN", "program": "dft", "energy_above_hull_meV_per_atom": 5, "magnetic_order": "none"}, "notes_on_the_results": {"notes": ["Every transition is moved up by 0.71 eV, which makes the least direct gap 3.14 eV, as in HSE06. The band gap in HSE06 is 3.11 eV, and without phonons nothing is absorbed between the two.", "The transition across r²SCAN's least direct gap, at H, is forbidden or nearly so: its Kane energy 2|p|²/m is under 0.01 eV. The first transition at that point whose mean Kane energy is 1 eV or more lies 1.95 eV higher.", "Direct absorption that is under 1 per μm, but can still matter in a thick piece, begins at the least direct gap of 3.14 eV.", "Up to 10 eV, the mean ε₂, smoothed, has peaks of 5.4 at 4.0 eV, 3.7 at 5.3 eV, 13 at 6.5 eV and 5.9 at 8.1 eV.", "Sunlight (AM1.5G) offers 1.3 mA/cm² above the band gap of 3.11 eV, of which a film 500 nm thick on a mirror, with no reflection at its front, absorbs 0.4. With only the radiative loss of a perfect absorber with that gap, a film's efficiency would be 1.1%.", "The remaining notes are on the crystal's structure and ground state.", "The crystal lies 5 meV per atom above another structure of this formula, a measured one (COD 4518779) in space group P-42_1c."]}, "run_times": {"this_property": ["HSE06 single point with band energies (8 atoms, 4×4×4 k-mesh, bands at 1 k-point): 20 s on 16 vCPUs (AMD EPYC).", "r²SCAN single point with independent-particle optics, 2 runs (8 atoms, 5×5×5 k-mesh): 6 s (1 k-point for the optics, 15 empty bands) and 29 s (35 empty bands) on 4 vCPUs (AMD EPYC).", "Together these used 7.7 vCPU-minutes."]}}